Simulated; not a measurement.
{"formula": "LiTlPaSe3", "space_group": "P2_1/m", "property": "refractive index and optical absorption", "method": {"name": "r²SCAN+rVV10 by independent particles, moved to HSE06's gap, without excitons, local fields, phonons or spin–orbit coupling", "program": "dft", "known_error": "We have no test on magnets, and in our tests on 54 other crystals with direct gaps over 1.2 eV, it missed the refractive index measured below the gap by 3% on average."}, "notes": ["Spin–orbit coupling, which is left out, splits a partly filled f shell, and may change the gap and this spectrum markedly.", "The onsets share the error of HSE06's gap. We have no test on such magnets, and in our tests on four magnetic dioxides of actinides HSE06 missed the measured gap by 0.3 eV on average.", "The remaining notes are on the crystal's structure and ground state.", "Few compounds of Pa have been made, so a missing competing phase is likelier than usual.", "A partly filled 5f shell has several states in r²SCAN, and a calculation can end in one that is up to 0.1 eV per atom above the lowest, with another gap and another ranking of the magnetic orders.", "r²SCAN puts the filled 5f levels of protactinium too high and the empty ones too low, so the real gap may be much wider than r²SCAN's.", "With spin–orbit coupling a gap in r²SCAN+rVV10 is usually too narrow, so it needn't be nearer the real one than the gap without.", "r²SCAN+rVV10 can choose the wrong magnetic order, or give one to a crystal that really has none."], "caution": "Some of these results are doubtful; see the notes after them.", "values": {"refractive_index_at_long_wavelengths": 2.4, "electronic_permittivity": 5.74, "refractive_index_at_589_nm": 2.54, "refractive_index_at_589_nm_by_polarisation": {"at 19° from a": 2.44, "at 19° from b": 2.59, "at 38° from c": 2.6}, "birefringence_at_long_wavelengths": 0.119, "birefringence_at_589_nm": 0.163, "abbe_number": null, "onset_of_direct_absorption_at_1_per_μm_eV": 2.37, "onset_above_band_gap_eV": 0.12, "onset_of_direct_absorption_at_10_per_μm_eV": 4.32, "direct_absorption_at_589_nm_per_μm": 0, "efficiency_of_an_ideal_solar_cell_0.5_μm_thick_by_direct_absorption_percent": 13.1}, "structure": {"cell": {"a": 8.896, "b": 4.255, "c": 9.257, "beta": 103.57}, "sites": [["Li", "2e", 0.0784, 0.25, 0.0923], ["Tl", "2e", 0.1956, 0.25, 0.7517], ["Pa", "2e", 0.6782, 0.25, 0.6592], ["Se", "2e", 0.1198, 0.25, 0.3757], ["Se", "2e", 0.5456, 0.25, 0.3374], ["Se", "2e", 0.7914, 0.25, 0.9655]], "relaxed_in": "r²SCAN+rVV10", "starting_structure": "a calculated one from the Alexandria database"}, "ground_state": {"method": "r²SCAN+rVV10", "program": "dft", "energy_above_hull_meV_per_atom": 38, "magnetic_order": "antiferromagnetic"}, "notes_on_the_results": {"notes": ["Every transition is moved up by 1.60 eV, which makes the least direct gap 2.26 eV, as in HSE06. That is also its band gap, to within 0.02 eV.", "The transition across r²SCAN+rVV10's least direct gap is forbidden or nearly so: its Kane energy 2|p|²/m is under 0.01 eV. The first transition at that point whose mean Kane energy is 1 eV or more lies 2.56 eV higher.", "Some polarisation reaches 1 per μm at 2.33 eV, and at 2.60 eV all of them do, a spread of 0.27 eV. The first polarisation lies at 46° from b and the last at 24° from a, 80° apart.", "Up to 9 eV, the mean ε₂, smoothed by 0.1 eV, has peaks of 0.70 at 2.6 eV, 10 at 5.3 eV and 11 at 6.2 eV.", "The mean index rises by 0.0738 from 656 to 486 nm, for an Abbe number of 20.9, which doesn't count, since the crystal absorbs at or near those wavelengths.", "Sunlight (AM1.5G) offers 9.7 mA/cm² above the band gap of 2.25 eV, of which a film 500 nm thick on a mirror, with no reflection at its front, absorbs 7.3. With only the radiative loss of a perfect absorber with that gap, a film's efficiency would be 13.1%. That is as uncertain as the absorption near the edge.", "The shift exceeds the gap that it corrects, so the strength of the absorption near the edge is uncertain. Where that absorption is strong, the index is uncertain too, even at long wavelengths. In a magnet one shift for all transitions is crude, and those within an ion's own shell, which colour many such crystals, are missing. With Tl and Pa, spin–orbit coupling could lower the edge by anything from almost nothing to about 1.2 eV, and no value from this spectrum is corrected for that. If p, d or f levels of Tl and Pa form a band edge, spin–orbit coupling mixes them, which can brighten a weak or forbidden transition, though not one that parity forbids, and can shrink the spread between polarisations. r²SCAN+rVV10 misplaces the f levels of Pa, so the transitions from or to them are unreliable.", "The remaining notes are on the crystal's structure and ground state.", "The ground state's moments on protactinium are the spins alone, without the orbital moments that spin–orbit coupling brings. The real moments on protactinium, and their order, may be quite different, or they may vanish.", "The ground state's band edges weren't searched for again with spin–orbit coupling, so its gap with that may be too wide."]}, "run_times": {"this_property": ["HSE06 single point with band energies, 2 runs (24 atoms, 12 k-points, bands at 6 k-points, spin-polarised): 26 to 29 min each on 32 vCPUs (Intel Xeon).", "PBEsol+U single point, 2 runs (24 atoms, 4 k-points, spin-polarised): 78 s to 6.0 min each on 4 vCPUs (Intel Xeon).", "PBEsol+U search for the lowest filling of the orbitals (24 atoms, 4 k-points, spin-polarised, light settings): 14 min on 4 vCPUs (Intel Xeon).", "r²SCAN+rVV10 single point with independent-particle optics, 2 runs (24 atoms, 64 k-points, spin-polarised): 3.6 min (1 k-point for the optics, 85 empty bands) and 2.6 h (169 empty bands, k·p interpolation between the k-points) on 16 vCPUs (Intel Xeon).", "Together these used 73 vCPU-hours."]}}